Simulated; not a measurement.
{"formula": "Mg6In5Ga", "space_group": "Cmmm", "property": "orbital make-up of the electronic states", "method": {"name": "r²SCAN, with Löwdin's projections of the states", "program": "our DFT code", "known_error": "In our tests on 61 crystals, our DFT code and VASP agreed within 0.05 eV on a centre and 1 point on a share nine times in ten, but another choice of orbitals often changes a share by 10 to 60% of itself, and typically moves a centre by 0.1 eV, or by 0.3 for an early metal's d and 0.7 for a metal's p."}, "notes": ["Our DFT code projects the states on free atoms' orbitals, made orthogonal by Löwdin's method, and our own script averages over energy, so counts and shares are approximate.", "A shell's centre is the mean energy of the middle 80% of its filled states, over all its element's atoms, and its marks are the means around their 10% and 90% points. Its count includes its share of the bonds, so a formally empty shell has one too.", "Energies are from the Fermi level, and states are counted down to −17 eV. A shell may have gaps between its marks, so its centre is a mean and needn't be a level. Weight in a distant band can pull a mark far out, and the centre too.", "Densities of states are of both spins, and are converged to about 5%, except beside narrow peaks and in dips. Those at the Fermi level are averaged over about 0.1 eV, so beside a steep edge they take in its tail.", "The rest of the states lies in shells that aren't named, such as most elements' outer s, or in no orbital, as between the atoms. Most metals' empty p shells aren't projected on, so their neighbours' counts and shares take in part of that weight.", "These states are calculated without spin–orbit coupling, which would split In 5p."], "values": {"filled_shells": {"In 5s": {"electrons_per_atom": 1.4, "centre_eV": -5.45, "lower_mark_eV": -8.5, "upper_mark_eV": -1.4}, "In 5p": {"electrons_per_atom": 2.8, "centre_eV": -3.03, "lower_mark_eV": -6.9, "upper_mark_eV": -0.6}, "Ga 4s": {"electrons_per_atom": 1.5, "centre_eV": -5.76, "lower_mark_eV": -8.7, "upper_mark_eV": -1.5}, "Ga 4p": {"electrons_per_atom": 2.8, "centre_eV": -2.89, "lower_mark_eV": -6.6, "upper_mark_eV": -0.6}}, "states_at_the_fermi_level_per_eV_per_atom": 0.37, "mean_states_per_eV_per_atom_in_ranges_from_the_fermi_level": {"−1.5 to 0 eV": 0.37, "−0.3 to 0 eV": 0.38, "0 to 0.3 eV": 0.34, "0 to 1.5 eV": 0.37}, "shares_at_the_fermi_level_percent": {"In 5p": 50, "Ga 4p": 11, "In 5s": 11, "Ga 4s": 2, "the rest": 27}, "states_at_the_fermi_level_per_eV_per_atom_of_its_element": {"In 5s": 0.093, "In 5p": 0.44, "Ga 4s": 0.089, "Ga 4p": 0.47}}, "structure": {"cell": {"a": 4.517, "b": 13.541, "c": 8.629}, "sites": [["Mg", "4k", 0, 0, 0.2589], ["Mg", "8n", 0, 0.3364, 0.2558], ["In", "2b", 0.5, 0, 0], ["In", "4i", 0, 0.1668, 0], ["In", "4j", 0, 0.1646, 0.5], ["Ga", "2c", 0.5, 0, 0.5]], "relaxed_in": "r²SCAN", "starting_structure": "a calculated one from the Alexandria database"}, "ground_state": {"method": "r²SCAN", "program": "our DFT code", "energy_above_hull_meV_per_atom": 14, "magnetic_order": "none"}, "notes_on_the_results": {"notes": ["Within 1.5 eV of the Fermi level the density of states, per eV and atom and averaged over about 0.1 eV, is highest (0.42) at +1.45 eV. Within 1.5 eV of the Fermi level it is lowest (0.32) at +0.25 eV."]}, "run_times": {"this_property": ["Our DFT code, r²SCAN single point with density of states (12 atoms, 256 k-points, 1,800-point k-mesh for the density of states): 39 s on 16 vCPUs (AMD EPYC)."]}}